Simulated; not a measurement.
{"formula": "MnAsO4", "space_group": "Cmmm", "property": "altermagnetism and spin splitting", "method": {"name": "r²SCAN+U (U = 1.7 eV on Mn)", "program": "dft", "known_error": "Its classing of a given order agreed with a second analysis for all 137 antiferromagnets in our tests, so it is as sure as the calculated order and structure."}, "notes": ["These values belong to the calculated collinear order, which may well not be the real one, and another order would have others.", "The remaining notes are on the crystal's structure and ground state.", "In our tests on oxides, the gap in r²SCAN with a U missed measured ones by 0.5 eV on average, and was about as often too wide as too narrow.", "r²SCAN+U can choose the wrong magnetic order, or give one to a crystal that really has none."], "values": {"is_altermagnet": false, "largest_spin_moment_within_a_sphere_μB": 3.27}, "structure": {"cell": {"a": 6.214, "b": 6.95, "c": 2.809}, "sites": [["Mn", "2a", 0, 0, 0], ["As", "2c", 0.5, 0, 0.5], ["O", "4h", 0.204, 0, 0.5], ["O", "4i", 0, 0.327, 0]], "relaxed_in": "r²SCAN+U (U = 1.7 eV on Mn)", "starting_structure": "a calculated one from the Open Quantum Materials Database"}, "ground_state": {"method": "r²SCAN+U", "program": "dft", "energy_above_hull_meV_per_atom": 23, "magnetic_order": "antiferromagnetic"}, "notes_on_the_results": {"notes": ["In the calculated order, spins are opposed in all of the Mn–Mn pairs at 2.81 Å. The real crystal's pattern can be another.", "It isn't an altermagnet, since a translation takes one spin's atoms to the other's, which makes the two spins' bands the same at every k-point. None of the orders that were searched is one.", "The remaining notes are on the crystal's structure and ground state.", "The crystal lies 23 meV per atom above another structure of this formula, a measured one (COD 4344916) in space group P2_1/c."]}}